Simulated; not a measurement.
{"formula": "CaY2Al6", "space_group": "P6/mmm", "property": "plasma frequency and Fermi velocity", "method": {"name": "r²SCAN", "program": "The DFT code and BoltzTraP2 26.3.1", "known_error": "In our tests on 28 metals, its plasma frequencies missed the measured ones by 13% in the median and were mostly too high, most of all in the magnets Fe and FeSn, at 1.7 and 2.6 times the measured."}, "notes": ["BoltzTraP2 interpolated the bands from 120 irreducible k-points. The sums over the Fermi surface are at 300 K, without spin–orbit coupling. The plasma frequency is Drude's, unscreened. All electrons are taken to have one mean free path λ, which isn't calculated. Correlations that make electrons heavier are left out."], "values": {"plasma_frequency_eV": 4.56, "rms_fermi_velocity_1e5_m_per_s": 6.68, "resistivity_times_mean_free_path_1e-16_ohm_m2": 16.3, "lowest_plasma_frequency_eV": 4.01, "highest_plasma_frequency_eV": 5.5, "resistivity_times_mean_free_path_along_best_axis_1e-16_ohm_m2": 11.9, "resistivity_times_mean_free_path_along_worst_axis_1e-16_ohm_m2": 19.9}, "structure": {"cell": {"a": 7.886, "c": 3.584}, "sites": [["Ca", "1a", 0, 0, 0], ["Y", "2c", "1/3", "2/3", 0], ["Al", "6k", 0.3349, 0, 0.5]], "relaxed_in": "r²SCAN", "starting_structure": "a calculated one from the Alexandria database"}, "ground_state": {"method": "r²SCAN", "program": "dft", "energy_above_hull_meV_per_atom": 64, "magnetic_order": "none"}, "notes_on_the_results": {"notes": ["The plasma frequency is 4.01 eV in the ab plane and 5.50 along c, with a root mean square of 4.56. On their own k-mesh, these sums have 0.38 states per eV and atom at the Fermi level.", "The resistivity times λ is 19.9 × 10⁻¹⁶ Ω m² in the ab plane and 11.9 along c, with a harmonic mean of 16.3."]}, "run_times": {"this_property": ["r²SCAN single point with band energies (9 atoms, 275 k-points, bands at 49 k-points): 12 s on 4 vCPUs (AMD EPYC).", "r²SCAN single point with band energies, 2 runs (9 atoms, 275 k-points): 3 s (bands at 120 k-points) and 8 s (bands at 320 k-points) on 16 vCPUs (AMD EPYC).", "BoltzTraP2, band interpolation and Boltzmann transport, 2 runs (9 atoms, 7 bands): 8 s (49 irreducible k-points) and 9 s (120 irreducible k-points) on 4 vCPUs (AMD EPYC).", "Together these used 4.9 vCPU-minutes."]}}